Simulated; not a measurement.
{"formula": "SrWON2", "space_group": "P2_1/c", "property": "Bader charges", "method": {"name": "r²SCAN, with Bader's analysis of the density", "program": "our DFT code", "known_error": "In our tests on over 100 crystals, our DFT code's and VASP's mean charges of an element differed by 0.01 e in the median, and by about 0.3 e at most, in perchlorates, where our DFT code's match a calculation with all the electrons."}, "notes": ["A Bader charge is not an oxidation state: in a salt it's usually smaller, and in an alloy it also counts how the atoms share the space.", "Our own script averages the atoms' charges, and gives any maximum of the density on a bond between two like atoms of a non-metal or metalloid to those atoms.", "The values leave out spin–orbit coupling.", "The remaining notes are on the crystal's structure and ground state.", "The gap in r²SCAN is typically 20 to 30% too narrow, by our tests."], "values": {"mean_charges_e": {"Sr": 1.59, "W": 2.67, "O": -1.32, "N": -1.47}, "mean_basin_volumes_Å3": {"Sr": 15.6, "W": 9.7, "O": 12.4, "N": 13.4}}, "structure": {"cell": {"a": 7.869, "b": 8.291, "c": 11.148, "beta": 134.76}, "sites": [["Sr", "4e", 0.2407, 0.0036, 0.4945], ["Sr", "4e", 0.2504, 0.5044, 0.5023], ["W", "4e", 0.2607, 0.2278, 0.248], ["W", "4e", 0.2625, 0.7281, 0.2645], ["O", "4e", 0.0392, 0.7423, 0.9917], ["O", "4e", 0.0407, 0.2388, 0.7981], ["N", "4e", 0.236, 0.0107, 0.2404], ["N", "4e", 0.2436, 0.5107, 0.2499], ["N", "4e", 0.4733, 0.7461, 0.9944], ["N", "4e", 0.474, 0.2444, 0.7294]], "relaxed_in": "r²SCAN", "starting_structure": "a calculated one from the Open Quantum Materials Database"}, "ground_state": {"method": "r²SCAN", "program": "our DFT code", "energy_above_hull_meV_per_atom": 15, "magnetic_order": "none"}, "notes_on_the_results": {"notes": ["The remaining notes are on the crystal's structure and ground state.", "The crystal lies 15 meV per atom above another structure of this formula, one from OQMD in space group P1."]}, "run_times": {"this_property": ["Our DFT code, r²SCAN single point with Bader charges (40 atoms, 90 k-points): 27 s on 16 vCPUs (Intel Xeon)."]}}